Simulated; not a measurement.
{"formula": "K8Br4Cl3", "space_group": "C2/m", "property": "electric field gradients and quadrupole couplings", "method": {"name": "r²SCAN+rVV10", "program": "dft", "known_error": "In our tests on 74 crystals, none a known magnet or with a U, 83 quadrupole couplings lay typically 10% from the measured ones, but small ones can be far off, and in four salts with nearly degenerate d orbitals Fe's Mössbauer splittings were mostly 1.6 to 3 times too large."}, "notes": ["The gradients are for atoms at rest. Vzz is the tensor's principal value of largest size. A coupling is the size of eQVzz/h, for the isotope's tabulated quadrupole moment Q (Stone, IAEA, INDC(NDS)-0833, 2021). A site's number counts its element's sites in the structure's order.", "The gradients are those of the magnetic state, whose order, uneven filling of the orbitals or slight distortion can give a site a gradient or an asymmetry that the structure's symmetry forbids. Where it makes a site's atoms differ, the largest is given. An NQR line leaves out the hyperfine field of that order, which would split it.", "The remaining notes are on the crystal's structure and ground state.", "r²SCAN+rVV10 can choose the wrong magnetic order, or give one to a crystal that really has none."], "caution": "Some of these results are doubtful; see the notes after them.", "structure": {"cell": {"a": 12.85, "b": 12.847, "c": 9.084, "beta": 135.01}, "sites": [["K", "4g", 0, 0.2526, 0], ["K", "4h", 0, 0.2459, 0.5], ["K", "4i", 0.2486, 0, 0.5052], ["K", "4i", 0.2482, 0, 0.9913], ["Br", "2a", 0, 0, 0], ["Br", "2d", 0, 0.5, 0.5], ["Br", "4e", 0.25, 0.25, 0], ["Cl", "2c", 0, 0, 0.5], ["Cl", "4f", 0.25, 0.25, 0.5]], "relaxed_in": "r²SCAN+rVV10", "starting_structure": "a calculated one from the Alexandria database"}, "values": {"sites": {"K1": {"Vzz_1e21_V_per_m2": 0.67, "asymmetry": 0.74, "isotope": "39K", "quadrupole_coupling_size_MHz": 0.981, "highest_NQR_line_MHz": 0.533}, "K2": {"Vzz_1e21_V_per_m2": -0.25, "asymmetry": 0.99, "isotope": "39K", "quadrupole_coupling_size_MHz": 0.367, "highest_NQR_line_MHz": 0.211}, "K3": {"Vzz_1e21_V_per_m2": 0.59, "asymmetry": 0.41, "isotope": "39K", "quadrupole_coupling_size_MHz": 0.856, "highest_NQR_line_MHz": 0.44}, "K4": {"Vzz_1e21_V_per_m2": 0.75, "asymmetry": 0.34, "isotope": "39K", "quadrupole_coupling_size_MHz": 1.1, "highest_NQR_line_MHz": 0.559}, "Br1": {"Vzz_1e21_V_per_m2": 0.63, "asymmetry": 1.0, "isotope": "79Br", "quadrupole_coupling_size_MHz": 4.7, "highest_NQR_line_MHz": 2.71}, "Br2": {"Vzz_1e21_V_per_m2": 0.67, "asymmetry": 0.31, "isotope": "79Br", "quadrupole_coupling_size_MHz": 4.98, "highest_NQR_line_MHz": 2.53}, "Br3": {"Vzz_1e21_V_per_m2": -0.78, "asymmetry": 0.99, "isotope": "79Br", "quadrupole_coupling_size_MHz": 5.84, "highest_NQR_line_MHz": 3.36}, "Cl1": {"Vzz_1e21_V_per_m2": 0.167, "asymmetry": 0.47, "Vzz_axis": "at 48° to its shortest bond (to K)", "isotope": "35Cl", "quadrupole_coupling_size_MHz": 0.33, "highest_NQR_line_MHz": 0.171}, "Cl2": {"Vzz_1e21_V_per_m2": -0.33, "asymmetry": 0.98, "isotope": "35Cl", "quadrupole_coupling_size_MHz": 0.649, "highest_NQR_line_MHz": 0.373}}}, "ground_state": {"method": "r²SCAN+rVV10", "program": "dft", "energy_above_hull_meV_per_atom": 34, "magnetic_order": "ferromagnetic", "kind_of_order_is_decided_in_this_method": false}, "notes_on_the_results": {"notes": ["By Löwdin's projections, Cl1's p orbital along the axis of Vzz holds 1.94 electrons, and the two across it 1.94 each on average; Cl2's p orbital along the axis of Vzz holds 1.94 electrons, and the two across it 1.94 each on average. These counts move charge from anions to cations, so they compare only between sites with like neighbours, and to about 0.03 electron. In our tests an imbalance of under 0.2 electron followed the gradient poorly.", "Where the asymmetry is near 1, Vzz's sign and axis say little.", "The remaining notes are on the crystal's structure and ground state.", "The magnetic order is undecided, since a rougher run with opposed spins, which are slight within the atomic spheres, ended near or below parallel spins and wasn't followed up.", "In r²SCAN+rVV10, a gap as narrow as this crystal's is often half the real one, or less."]}, "run_times": {"this_property": ["r²SCAN+rVV10 single point with electric field gradients (15 atoms, 4×4×4 k-mesh, spin-polarised): 51 s on 16 vCPUs (Intel Xeon).", "r²SCAN+rVV10 single point (15 atoms, 4×4×4 k-mesh, spin-polarised): 57 s on 16 vCPUs (Intel Xeon).", "Together these used 29 vCPU-minutes."]}}